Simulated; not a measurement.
{"material": "amorphous Ge₅₀Te₃₃Se₁₇", "nominal_atomic_percent": {"Ge": 50.0, "Se": 17.0, "Te": 33.0}, "how_its_cells_were_made": "A learned potential (a NEP) cooled 6 melts of about 100 atoms (starting temperature 1200 K) at 0.7 K/ps, under 0.3 GPa, and another, PET-MAD, annealed them. VASP, in r²SCAN+rVV10 without spin, then relaxed each glass's atoms and volume at 0 K. The melts were cooled under a load, which was chosen to bring six trial glasses near their measured densities. So fast a quench leaves more disorder than a real glass has, and the composition may really crystallise or unmix.", "cell": "Number 3 of 6. One cell's values scatter about the glass's.", "atoms_in_the_cell": {"Ge": 50, "Se": 17, "Te": 33}, "structure": {"method": "A learned potential's quench, last relaxed in r²SCAN+rVV10 by our DFT code.", "cubic_cell_side_angstrom": 14.2, "positions_angstrom": {"Ge": [[10.68, 6.1, 1.28], [6.72, 0.33, 0.84], [6.23, 2.69, 5.63], [10.2, 3.09, 6.98], [13.84, 9.23, 7.89], [3.91, 4.88, 13.19], [10.62, 5.46, 11.47], [11.03, 2.46, 13.41], [9.62, 12.75, 10.69], [5.98, 9.18, 4.29], [3.46, 11.28, 14.1], [5.31, 8.19, 2.1], [2.48, 2.84, 9.48], [4.85, 11.04, 11.76], [1.61, 5.43, 6.21], [1.35, 7.85, 2.79], [13.48, 7.29, 13.3], [1.48, 7.67, 7.27], [1.04, 9.48, 12.1], [4.53, 9.32, 6.37], [3.39, 0.88, 13.0], [10.38, 10.36, 7.45], [8.91, 1.01, 3.74], [12.08, 4.12, 0.81], [5.98, 12.75, 5.5], [11.47, 0.82, 3.6], [4.27, 5.94, 9.69], [3.66, 8.08, 8.45], [11.44, 6.56, 5.38], [9.29, 8.74, 9.03], [0.63, 2.99, 3.73], [12.44, 0.53, 12.66], [8.26, 2.37, 10.06], [11.63, 7.91, 2.82], [13.08, 11.87, 10.07], [1.27, 2.36, 13.04], [6.65, 0.15, 11.09], [3.04, 5.7, 3.01], [7.93, 5.19, 3.72], [0.93, 1.64, 5.82], [9.9, 12.72, 0.9], [3.15, 9.37, 1.65], [6.7, 10.77, 10.02], [5.3, 8.63, 12.59], [13.22, 12.47, 5.64], [12.91, 2.37, 2.31], [2.53, 13.9, 6.53], [10.13, 6.37, 9.19], [8.39, 9.48, 4.68], [12.45, 2.78, 9.39]], "Se": [[5.19, 5.81, 1.86], [11.09, 12.4, 8.55], [9.7, 1.09, 0.73], [12.64, 4.23, 11.45], [0.04, 5.26, 4.43], [1.31, 11.72, 13.17], [7.34, 12.89, 9.09], [0.9, 3.59, 7.6], [7.88, 13.22, 2.8], [6.91, 8.88, 8.51], [14.12, 5.26, 0.43], [8.79, 11.42, 6.02], [10.45, 1.26, 9.86], [3.81, 5.26, 5.33], [10.89, 7.16, 13.2], [8.39, 5.71, 1.32], [4.5, 11.57, 7.18]], "Te": [[3.99, 13.69, 10.78], [8.3, 4.69, 8.36], [2.04, 9.17, 5.14], [2.9, 7.92, 13.55], [14.14, 0.68, 0.6], [2.71, 3.19, 2.15], [10.39, 4.12, 4.41], [4.42, 0.77, 4.88], [8.86, 7.31, 6.01], [9.64, 9.66, 2.45], [6.99, 2.67, 2.93], [6.01, 6.18, 11.69], [4.91, 11.35, 3.42], [8.93, 10.07, 11.35], [12.32, 5.8, 8.0], [1.27, 13.15, 4.26], [7.0, 9.01, 0.32], [4.85, 3.68, 8.55], [0.64, 11.68, 7.84], [5.39, 2.59, 12.96], [0.1, 0.98, 10.85], [11.68, 12.28, 12.8], [11.95, 12.63, 2.81], [8.86, 3.71, 12.42], [12.51, 1.01, 6.13], [12.27, 9.47, 5.78], [13.18, 9.21, 1.09], [2.05, 5.19, 10.88], [12.58, 9.14, 10.15], [7.25, 12.56, 13.1], [3.93, 13.67, 1.04], [2.86, 10.07, 10.04], [8.38, 1.02, 6.39]]}}, "density": {"method": "The volume that VASP's r²SCAN+rVV10 gave after the learned potential's quench.", "known_error": "It was about 4% under the measured density in 32 chalcogenide glasses and films.", "g_per_cm3": 5.33}, "thermal_conductivity": {"method": "Calculated by the harmonic theory of Allen and Feldman, in r²SCAN+rVV10 without spin, by our plane-wave PAW DFT code. That relaxed the cell's atoms again at its volume, to 0.003 eV/Å, and found its force constants by perturbation theory, at 300 eV and Γ. They were interpolated to 4×4×4 wavevectors. The long-ranged forces of the Born charges are left out in this cell, where the filled and empty levels at that k-point, which may be a defect's, lie within 0.5 eV, and the levels there are smeared by 0.05 eV. A mode's diffusivity sums its couplings to the others by the heat flux, and we gave that sum's delta function a Gaussian's standard deviation of 0.36 meV, which is four spacings of the lower half of the modes. The modes have Bose–Einstein statistics, and the structure is frozen at every temperature. Anharmonicity, the long free paths of sound waves, any electrons' heat and a film's interfaces are left out.", "known_error": "It usually reads low, and it failed its check on changes. For about 35 chalcogenide glasses and films at room temperature, it gave a median of about 0.75 of the measured value, and 0.6 to 1.15 for eight in ten. Most bulk selenides read about 0.7, as did Ge₂Sb₂Te₅, the best-measured film, while one laboratory's films and two Te-rich glasses mostly read high. It followed the changes among bulk Ge–Ga–Se glasses, but among like tellurides it did worse than assuming none. Other temperatures are unchecked, and many such glasses soften or crystallise below 600 K.", "at_300_k_w_per_m_k": 0.187, "along_x_y_and_z_at_300_k_w_per_m_k": [0.162, 0.197, 0.202], "by_temperature_w_per_m_k": {"100 K": 0.17, "150 K": 0.18, "200 K": 0.184, "250 K": 0.186, "300 K": 0.187, "400 K": 0.188, "500 K": 0.189, "600 K": 0.189}}, "run_times": ["r²SCAN+rVV10 relaxation, perturbation theory and Allen–Feldman sums in our DFT code (100 atoms): 1,180 s on 16 vCPUs (AMD EPYC)."]}